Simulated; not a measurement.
{"formula": "Y3IrPt2Sn3", "space_group": "P-62m", "property": "Mössbauer parameters", "of": {"nucleus": "119Sn"}, "method": {"name": "r²SCAN", "program": "dft", "known_error": "In our tests its isomer shifts missed 27 measured ones by 0.12 mm/s on average, and its splittings were typically a quarter off, and too large for tin(II)."}, "notes": ["The parameters are for atoms at rest. Velocities are for the γ ray of 23.87 keV. The splitting has the sign of eQVzz, for the excited level's tabulated quadrupole moment Q of −132 mb (Stone, IAEA, INDC(NDS)-0833, 2021).", "The isomer shift is against CaSnO₃ or SnO₂, from the density at the nucleus by a straight line that is fitted to the measured shifts of 27 sites. How well it ranks similar crystals hasn't been tested.", "Spin–orbit coupling is left out, which can move the gradients at and beside Ir, Pt and Sn. In our tests it moved some heavy elements' by next to nothing, and Bi's in Bi₂Se₃ by over half.", "Where the asymmetry is near 1, the signs and Vzz's axis say little."], "values": {"sites": {"Sn": {"isomer_shift_mm_per_s": 1.58, "quadrupole_splitting_mm_per_s": -0.63, "Vzz_1e21_V_per_m2": 6.65, "asymmetry": 0.95, "Vzz_axis": "at right angles to c"}}}, "structure": {"cell": {"a": 7.458, "c": 4.01}, "sites": [["Y", "3f", 0.4048, 0, 0], ["Ir", "1a", 0, 0, 0], ["Pt", "2d", "1/3", "2/3", 0.5], ["Sn", "3g", 0.7453, 0, 0.5]], "relaxed_in": "r²SCAN", "starting_structure": "a calculated one from the Open Quantum Materials Database"}, "ground_state": {"method": "r²SCAN", "program": "dft", "energy_above_hull_meV_per_atom": 0, "magnetic_order": "none"}, "notes_on_the_results": {"notes": ["By Löwdin's projections, Sn's valence shell holds 1.34 s and 2.99 p electrons, of which the p orbital along the axis of Vzz holds 0.92 electrons, and the two across it 1.04 each on average. These counts move charge from anions to cations, so they compare only between sites with like neighbours, and to about 0.03 electron. In our tests an imbalance of under 0.2 electron followed the gradient poorly. In a few test crystals an s electron was worth about +3.6 mm/s of shift, and a p electron −0.4."]}, "run_times": {"this_property": ["r²SCAN single point with electric field gradients (9 atoms, 2,420 k-points): 19 s on 16 vCPUs (AMD EPYC).", "r²SCAN single point with electric field gradients (9 atoms, 1,296 k-points): 42 s on 4 vCPUs (AMD EPYC).", "r²SCAN single point (9 atoms, 637 k-points): 33 s on 4 vCPUs (AMD EPYC).", "Together these used 10 vCPU-minutes."]}}